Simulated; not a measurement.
{"formula": "Sr2NiGa7", "space_group": "P-4m2", "property": "relaxed structure and formation energy", "method": {"name": "r²SCAN", "program": "dft", "known_error": "On alloys and other crystals with few anions or none in our tests, it missed measured formation enthalpies by 0.05 eV per atom and volumes by 1.5% on average. Its competing phases and elements may have used any of our builds. Put on one zero, their energies agreed within 0.13 meV per atom in nine of ten, but about one magnetic run in fifty ended in another state."}, "notes": ["A learned potential took the relaxation's first steps, and DFT finished it. No distortion of lower symmetry was looked for, except any that an order of spins or orbitals brings, so the crystal may be unstable against one.", "The hull is built from a list of measured and predicted phases of these elements, in the same method. Most of those were relaxed by a learned potential and then loosely by DFT, which in a few left the potential's cell as it was.", "In our tests the cohesive energies of 22 transition metals missed by 0.4 eV per atom on average, and a compound carries its elements' errors in proportion.", "The states at the Fermi level are averaged over about 0.1 eV.", "A label such as Ga1 counts that element's sites, in the structure's order.", "The formation energy is relative to fcc Sr (ferromagnetic in r²SCAN, unlike the real metal; the moments lower that metal by about 8 meV per Sr atom), ferromagnetic fcc Ni and α-Ga.", "Our list of phases has no other structure of this formula, so none was compared."], "values": {"formation_energy_eV_per_atom": -0.444, "energy_above_hull_meV_per_atom": 68, "cohesive_energy_eV_per_atom": 3.26, "band_gap_eV": 0.0, "states_at_fermi_level_per_eV_per_atom": 0.36, "unenhanced_sommerfeld_coefficient_mJ_per_K2_per_mol_of_atoms": 0.85, "density_g_per_cm3": 6.02, "volume_Å3_per_atom": 19.9, "magnetic_order": "none", "dimensions_of_bonding": 3, "is_polar": false, "nearest_neighbours_Å": {"Ga–Ga": 2.51, "Ni–Ga": 2.51, "Sr–Ga": 3.29}, "neighbours": {"Sr": "14 Ga at 3.29 to 3.50 Å and 2 Ni at 3.39 Å", "Ni": "8 Ga (4 at 2.51 and 4 at 3.04 Å) and 4 Sr at 3.39 Å [distorted cuboctahedron]", "Ga1": "4 Ga at 2.51 Å, 4 Ni at 3.04 Å and 4 Sr at 3.39 Å [distorted cuboctahedron]", "Ga2 and Ga3": "8 Ga (4 at 2.62 and 4 at 3.04 Å) and 4 Sr at 3.50 Å [distorted cuboctahedron]", "Ga4": "5 Ga (1 at 2.59 and 4 at 2.62 Å) and 4 Sr at 3.29 Å", "Ga5": "2 Ni at 2.51 Å, 3 Ga (2 at 2.51 and 1 at 2.59 Å) and 4 Sr at 3.32 Å"}, "lowest_mixture_of_other_formulas": [{"formula": "SrGa2", "space_group": "P6/mmm", "share_of_atoms": 0.375, "formation_energy_eV_per_atom": -0.602, "structure_is_from": "the Materials Project"}, {"formula": "SrGa4", "space_group": "I4/mmm", "share_of_atoms": 0.375, "formation_energy_eV_per_atom": -0.479, "structure_is_from": "the Materials Project"}, {"formula": "Ni2Ga3", "space_group": "P-3m1", "share_of_atoms": 0.25, "formation_energy_eV_per_atom": -0.426, "structure_is_from": "the Materials Project"}], "energy_above_that_mixture_meV_per_atom": 68}, "structure": {"cell": {"a": 4.299, "c": 10.766}, "sites": [["Sr", "2g", 0, 0.5, 0.2439], ["Ni", "1a", 0, 0, 0], ["Ga", "1b", 0.5, 0.5, 0], ["Ga", "1c", 0.5, 0.5, 0.5], ["Ga", "1d", 0, 0, 0.5], ["Ga", "2g", 0, 0.5, 0.6389], ["Ga", "2g", 0, 0.5, 0.8791]], "relaxed_in": "r²SCAN", "before_relaxation": {"source": "a calculated one from the Alexandria database", "space_group": "P-4m2", "cell": {"a": 4.387, "c": 10.759}, "sites": [["Sr", "2g", 0, 0.5, 0.2424], ["Ni", "1a", 0, 0, 0], ["Ga", "1b", 0.5, 0.5, 0], ["Ga", "1c", 0.5, 0.5, 0.5], ["Ga", "1d", 0, 0, 0.5], ["Ga", "2g", 0, 0.5, 0.6394], ["Ga", "2g", 0, 0.5, 0.8809]]}}, "notes_on_the_results": {"notes": ["No lower state came from starting with parallel or opposed spins."]}, "run_times": {"relaxation_and_ground_state": ["The learned potential PET-OMat, first guess at the structure, which DFT may not use (10 atoms): 8 s on 4 vCPUs (AMD EPYC).", "r²SCAN single point, 8 runs (10 atoms): from 13 s (192 k-points, light settings) to 27 s (432 k-points) on 4 vCPUs (AMD EPYC), summing to 2.5 min.", "r²SCAN single point, 3 runs (20 atoms, spin-polarised, light settings): from 12 s (100 k-points) to 18 s (128 k-points) on 16 vCPUs (AMD EPYC), summing to 47 s.", "r²SCAN relaxation, 2 runs (10 atoms): 16 s (196 k-points, 6 steps) and 16 s (432 k-points, 5 steps) on 16 vCPUs (AMD EPYC).", "r²SCAN single point with band energies (10 atoms, 256 k-points, bands at 130 k-points): 17 s on 16 vCPUs (AMD EPYC).", "Together these used 36 vCPU-minutes."]}}